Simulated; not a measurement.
{"formula": "Hf2ZrCo3", "space_group": "P4/mmm", "property": "magnetic ground state among collinear orders", "method": {"name": "r²SCAN", "program": "dft", "known_error": "On metals of V to Ni other than oxides and halides in our tests, it told rightly whether a magnet has a net moment or is an antiferromagnet in 82 of 96, made strong magnets' net moments 14% too large on average, and gave moments to 13 of 22 that have no magnetic order. Its competing phases and elements may have used any of our builds. Put on one zero, their energies agreed within 0.13 meV per atom in nine of ten, but about one magnetic run in fifty ended in another state."}, "notes": ["The moments are spins alone, and a site's is that within a sphere whose radius is about 0.4 of its atom's shortest bond.", "A label such as Co1 counts that element's sites, in the structure's order.", "The values with spin–orbit coupling rest on a further run, with no atom moved and the spins started along c. All the others leave it out.", "The polarisation is averaged over about 0.1 eV.", "Moments that are too large can reverse the polarisation's sign, as they do in iron.", "r²SCAN puts the magnetic metals Cr, Fe and Co too low in energy beside many of their compounds, so one that has been made can seem unstable, most of all where that element is among its competing phases.", "In our tests r²SCAN made most magnetic metals' net moments too large, a few by over half. A weak moment can be several times too large, and even a large one may not be real."], "caution": "Some of these results are doubtful; see the notes after them.", "values": {"magnetic_order": "ferromagnetic", "kind_of_order_is_decided_in_this_method": true, "net_moment_μB_per_formula_unit": 2.92, "magnetisation_T": 0.35, "site_moments_μB": {"Hf": -0.19, "Zr": -0.2, "Co1": 1.42, "Co2": 1.47}, "spin_polarisation_at_fermi_level_percent": 60, "with_spin_orbit": {"sizes_of_spin_moments_μB": {"Hf": 0.19, "Zr": 0.21, "Co": 1.47}, "net_spin_moment_μB_per_formula_unit": 2.93}, "without_it_on_the_same_k_points": {"sizes_of_spin_moments_μB": {"Hf": 0.19, "Zr": 0.21, "Co": 1.47}, "net_spin_moment_μB_per_formula_unit": 2.93}, "list_of_orders": [{"order": "parallel spins", "energy_meV_per_magnetic_atom": 0}, {"order": "spins opposed in none of the Co1–Co2 pairs at 3.15 Å, none of the Co1–Co1 pairs at 3.18 Å and all of the Co2–Co2 pairs at 3.28 Å", "energy_meV_per_magnetic_atom": 32}, {"order": "spins opposed in none of the Co1–Co2 pairs at 3.15 Å, 1/4 of the Co1–Co1 pairs at 3.18 Å and none of the Co2–Co2 pairs at 3.28 Å", "energy_meV_per_magnetic_atom": 35}, {"order": "spins opposed in all of the Co1–Co2 pairs at 3.15 Å, none of the Co1–Co1 pairs at 3.18 Å and none of the Co2–Co2 pairs at 3.28 Å", "energy_meV_per_magnetic_atom": 63}]}, "structure": {"cell": {"a": 3.182, "c": 9.549}, "sites": [["Hf", "2g", 0, 0, 0.3345], ["Zr", "1a", 0, 0, 0], ["Co", "1d", 0.5, 0.5, 0.5], ["Co", "2h", 0.5, 0.5, 0.1711]], "relaxed_in": "r²SCAN", "starting_structure": "a calculated one from the Alexandria database"}, "ground_state": {"method": "r²SCAN", "program": "dft", "energy_above_hull_meV_per_atom": 1}, "notes_on_the_results": {"notes": ["By their coarse meshes of k-points, the list's energies can be several meV off.", "This is the lowest state found from 14 collinear starts. The list's distances and energies, per Co, are from rougher runs with fewer k-points, on the structure relaxed from parallel spins. With the two compared states relaxed and with the full k-points, the best other state of short period (spins opposed in all of the Co1–Co2 pairs at 3.15 Å, none of Co1–Co1 at 3.18 Å and none of Co2–Co2 at 3.28 Å) lies 57 meV per Co higher. An order that turns over less often, as with two layers up and two down, or unevenly, as with one spin in four, lies closer to parallel spins, at +28 meV per Co with the full k-points, but isn't counted as the best other state. At least one more order whose period is longer than the shortest in its direction lies closer too, and isn't counted either. The list leaves out further states, from +94 up."]}}